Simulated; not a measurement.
{"formula": "ZnWN2", "space_group": "P6_3mc", "property": "lattice thermal conductivity", "of": {"temperature_K": 600}, "method": {"name": "the phonons' Boltzmann equation with three-phonon, four-phonon and isotope scattering but none by electrons, and wave-like tunnelling between branches, on forces from r²SCAN", "program": "The DFT code, phono3py 4.13 and FourPhonon 1.3, with our own scripts for the force constants", "known_error": "In our test of r²SCAN near 300 K on 44 crystals that are bonded in three dimensions, it lay typically 13% above single crystals' measured values and 50% above polycrystals', and one in ten was off by a factor of 2. None of those was a metal or a magnet, or held hydrogen."}, "notes": ["The crystal is taken as perfectly ordered, and any mixing of its elements on one kind of site, as in a solid solution, would usually lower the conductivity, and greatly if their masses differ widely.", "The conductivity is a mean over directions, for the perfect lattice as it is at 0 K, whether or not that survives to this temperature.", "The force constants were fitted to the forces in 108 randomly displaced supercells, without the long-range forces of Born charges, which need a gap.", "In r²SCAN the crystal has no gap, or one of under 0.1 eV. Heat that electrons carry, which is most of a good metal's, is left out, and so is their scattering of phonons. In our test, InAs, InSb and black phosphorus, whose calculated gaps are under 0.1 eV, came within 13% of their measured conductivities. Cu, TiC and θ-TaN came within 15% of the lattice's part in published calculations that have that scattering, but W was 4 times as high. Al was about 2 to 3.5 times as high as published even without it. TiN, HfN, TaC and NbC, which were checked for their high values, were 4 to 9 times as high as published lattice parts.", "The strongest bonds set the cubic forces' share, which says little of a loosely held atom.", "The carriers' medians are weighted by the heat that each mode carries, and that of the free path needn't be the product of the other two. These medians follow whichever modes still carry the heat, so more scattering can raise them.", "The carriers' speed along a direction is only its part that way, and the figures that name no direction are of the mean.", "Branches are counted from the lowest at each wavevector.", "The phonons' mesh has 1,445 wavevectors, and a listed mode's share of the heat is that of all its equivalent wavevectors together. The modes nearest Γ also stand for the longer waves that the mesh misses, so their shares, and those of the lowest frequencies, depend on the mesh. The four-phonon rates are sampled at random, so the lifetime and share of a mode that is scattered mostly that way can be far off.", "Tunnelling between branches is in the conductivity, and is left out of the shares of the heat and of the medians.", "The grains' walls are taken to scatter every phonon. The values by axis within one grain have the bulk crystal's tunnelling.", "The heat capacity and the diffusivity too are the vibrations' alone.", "The supercells' electrons are smeared by 0.2 eV, which weakens any anomaly that comes from the Fermi surface.", "Wavevectors q are in the reciprocal axes of the conventional cell.", "The values leave out spin–orbit coupling."], "caution": "Some of these results are doubtful; see the notes after them.", "structure": {"cell": {"a": 2.917, "c": 11.454}, "sites": [["Zn", "2b", "1/3", "2/3", 0], ["W", "2b", "1/3", "2/3", 0.23], ["N", "2b", "1/3", "2/3", 0.6132], ["N", "2b", "1/3", "2/3", 0.8362]], "relaxed_in": "r²SCAN", "starting_structure": "a guess, made by putting other elements into another crystal's structure, and relaxing or resizing it with learned potentials"}, "values": {"conductivity_W_per_m_K": 11, "conductivity_by_axis_W_per_m_K": {"a": 14, "b": 14, "c": 5.4}, "isotopically_pure_conductivity_W_per_m_K": 11, "conductivity_in_100_nm_grains_W_per_m_K": 8.7, "conductivity_by_axis_within_one_100_nm_grain_W_per_m_K": {"a": 11, "b": 11, "c": 3.6}, "frequency_below_which_heat_is_carried_in_100_nm_grains_cm-1": {"50%": 141, "90%": 219}, "percent_of_heat_by_the_lowest_three_branches_in_100_nm_grains": 27, "lattice_thermal_diffusivity_mm2_per_s": 3.2, "isochoric_heat_capacity_MJ_per_m3_K": 3.58, "heat_carriers": {"median_free_path_nm": 18, "median_speed_km_per_s": 3.3, "median_lifetime_ps": 4.8, "percent_of_heat_capacity_that_carries_half_the_heat": 3.3}, "heat_carriers_along_the_best_direction": {"median_speed_km_per_s": 2.6, "median_lifetime_ps": 4.6, "percent_of_heat_capacity_that_carries_half_the_heat": 2.2}, "heat_carriers_along_the_worst_direction": {"median_speed_km_per_s": 2.7, "median_lifetime_ps": 8.1, "percent_of_heat_capacity_that_carries_half_the_heat": 0.2}, "frequency_below_which_heat_is_carried_cm-1": {"50%": 134, "90%": 211}, "percent_of_heat_by_frequency_cm-1": {"0 to 25": 4, "25 to 50": 10, "50 to 75": 12, "75 to 100": 5, "100 to 125": 11, "125 to 150": 20, "150 to 175": 14, "175 to 200": 9, "200 to 225": 8, "225 to 250": 3, "over 250": 3}, "percent_of_heat_by_branch": {"1": 10, "2": 9, "3": 15, "4": 8, "5": 6, "6": 9, "7 to 24": 43}, "modes_that_carry_the_most_heat": [{"branch": 4, "at": "q = (1/17, 0, 1/5)", "equivalent_wavevectors": 12, "frequency_cm-1": 58, "speed_km_per_s": 5.7, "lifetime_ps": 15, "percent_of_heat": 2.9}, {"branch": 2, "at": "q = (1/17, 0, 1/5)", "equivalent_wavevectors": 12, "frequency_cm-1": 42, "speed_km_per_s": 4.4, "lifetime_ps": 21, "percent_of_heat": 2.4}, {"branch": 2, "at": "q = (1/17, 0, 0)", "equivalent_wavevectors": 6, "frequency_cm-1": 30, "speed_km_per_s": 3.8, "lifetime_ps": 47, "percent_of_heat": 2.4}, {"branch": 1, "at": "q = (1/17, 0, 0)", "equivalent_wavevectors": 6, "frequency_cm-1": 21, "speed_km_per_s": 2.9, "lifetime_ps": 74, "percent_of_heat": 2.3}, {"branch": 1, "at": "q = (1/17, 0, 1/5)", "equivalent_wavevectors": 12, "frequency_cm-1": 34, "speed_km_per_s": 3.5, "lifetime_ps": 31, "percent_of_heat": 2.3}, {"branch": 3, "at": "q = (1/17, 0, 0)", "equivalent_wavevectors": 6, "frequency_cm-1": 51, "speed_km_per_s": 6.2, "lifetime_ps": 16, "percent_of_heat": 2.2}, {"branch": 2, "at": "q = (1/17, 1/17, 1/5)", "equivalent_wavevectors": 12, "frequency_cm-1": 53, "speed_km_per_s": 4.6, "lifetime_ps": 13, "percent_of_heat": 1.3}, {"branch": 9, "at": "q = (2/17, 1/17, 1/5)", "equivalent_wavevectors": 24, "frequency_cm-1": 141, "speed_km_per_s": 5.0, "lifetime_ps": 5.7, "percent_of_heat": 1.2}], "heat_capacity_weighted_anharmonic_linewidth_percent_of_frequency": 2.7, "cubic_forces_at_classical_thermal_displacements_percent_of_harmonic": 16, "four_phonon_percent_of_heat_carrying_phonons_scattering": 19, "tunnelling_percent_of_conductivity": 2}, "ground_state": {"method": "r²SCAN", "program": "dft", "energy_above_hull_meV_per_atom": 12, "magnetic_order": "none"}, "notes_on_the_results": {"notes": ["The conductivity would be 30% higher without four-phonon scattering, and 9% lower in the relaxation-time approximation.", "Our own correction for the longest sound waves, which phono3py's mesh samples poorly, gives 7% of the conductivity.", "By the fitted force constants, the lowest optical mode at Γ is 49 cm⁻¹, moving the atoms mostly perpendicular to c, with 60% of its kinetic energy on W and 32% on Zn; and the lowest mode of the waves that double the cell, at A, is 34 cm⁻¹, moving the atoms mostly perpendicular to c, with 64% of its kinetic energy on W and 27% on Zn. Under 40 cm⁻¹ the fit can be off by tens of cm⁻¹, and can hide a weak instability.", "A separate calculation of its harmonic spectrum, by frozen waves, found no imaginary mode at its own wavevectors.", "The remaining notes are on the crystal's structure and ground state.", "The ground state's bands, in r²SCAN, touch or overlap only slightly, and that functional can close a real gap."]}, "run_times": {"this_property": ["Drawing of randomly displaced supercells: 1 s on 4 vCPUs (Intel Xeon).", "r²SCAN single point, 112 runs: from 10 s (24 atoms, 75 k-points) to 55 s (40 atoms, 60 k-points) on 16 vCPUs, summing to 37 min.", "phono3py and FourPhonon, phonon Boltzmann transport with three-phonon scattering and randomly sampled four-phonon processes, after a fit of force constants to given forces (8 atoms, 1,445 three-phonon q-points): 3.4 min on 16 vCPUs (Intel Xeon).", "Together these used 11 vCPU-hours."]}}